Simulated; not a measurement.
{"formula": "La3WO7", "space_group": "P2_1/m", "property": "altermagnetism and spin splitting", "method": {"name": "r²SCAN+U (U = 3 eV on W)", "program": "dft", "known_error": "Its classing of a given order agreed with a second analysis for all 137 antiferromagnets in our tests, and r²SCAN overstated the largest splitting by 40% in the one metal that we set against photoemission (Yang et al., arXiv:2405.12575)."}, "notes": ["A mean splitting is over a k-mesh with points where symmetry allows no splitting, which in our tests made it typically 5% too low, and can hide most of a small one.", "The search can miss an order that alternates from cell to cell, which would be no altermagnet. In our tests on 166 altermagnets that such a search had put below all other sorts of order, a missed one cut that lead by over 25% in a quarter of them, and lay below the altermagnet in two.", "The remaining notes are on the crystal's structure and ground state.", "The gap in r²SCAN+U may be too narrow, but a U on Mo or W can also open a gap in a crystal that is really a metal.", "The magnetic orders were compared without spin–orbit coupling, which is strong on W, and can change which is lowest.", "r²SCAN+U can choose the wrong magnetic order, or give one to a crystal that really has none.", "A U can give moments to a compound with one d electron that really has none, as it does the metal SrVO₃, and VO₂, whose ions really pair.", "With a U, an order of the d orbitals can distort a crystal far more than it really does."], "caution": "Some of these results are doubtful; see the notes after them.", "structure": {"cell": {"a": 6.674, "b": 7.773, "c": 6.779, "beta": 111.59}, "sites": [["La", "2a", 0, 0, 0], ["La", "2e", 0.0828, 0.25, 0.5278], ["La", "2e", 0.5269, 0.25, 0.0772], ["W", "2d", 0.5, 0, 0.5], ["O", "2e", 0.1501, 0.25, 0.8885], ["O", "2e", 0.4281, 0.25, 0.4345], ["O", "2e", 0.9023, 0.25, 0.1631], ["O", "4f", 0.2007, 0.538, 0.4503], ["O", "4f", 0.4269, 0.5329, 0.1839]], "relaxed_in": "r²SCAN+U (U = 3 eV on W)", "starting_structure": "a calculated one from the Alexandria database"}, "values": {"is_altermagnet": true, "largest_spin_moment_within_a_sphere_μB": 0.41, "wave_type": "d", "mean_splitting_in_the_top_1_eV_of_filled_states_eV": 0.013, "mean_splitting_in_the_bottom_1_eV_of_empty_states_eV": 0.009, "largest_splitting_in_those_filled_states_eV": 0.037, "is_clearly_below_other_sorts_of_order": false, "best_other_order_less_best_altermagnet_meV_per_magnetic_atom": 0.0}, "ground_state": {"method": "r²SCAN+U", "program": "dft", "energy_above_hull_meV_per_atom": 10, "magnetic_order": "antiferromagnetic"}, "notes_on_the_results": {"notes": ["In the calculated order, spins are opposed in all of the W–W pairs at 3.89 Å. The real crystal's pattern can be another.", "It is an altermagnet, of d-wave type. No translation or inversion takes one spin's atoms to the other's, but a twofold screw rotation does. So the two spins' bands are split, with a sign that changes across two surfaces through Γ. Of the orders that were searched, the best that isn't an altermagnet lies within 0.5 meV per W of it, which is too close to rank. That compares the best order of each sort on the structure and k-points of the search's rougher runs, and so leaves out what each gains by relaxing. Some planes of its magnetic atoms lie 6.3 Å apart, and with the spins reversed in every other period across those it would be no altermagnet. With no atom moved, that order lies within 0.5 meV per W of it, which is too close to rank. The energy that is given for the best other order counts that one too.", "The splittings leave out spin–orbit coupling, and are between each band and the same band of the other spin at its k-point. The largest splitting found in the top 1 eV of the filled states is 0.037 eV, between −0.11 and −0.07 eV from the valence top, at a point near k = (0.17, 0.3, 0.17). Bands are paired in order of energy, which understates a splitting where they cross. Here k is in the reciprocal axes of the conventional cell. Spin–orbit coupling can quench or turn the moments of W, so the real order is unsure.", "Its class and wave type belong to the distorted crystal, and can be others in space group Cmcm, with which the relaxation began.", "The remaining notes are on the crystal's structure and ground state.", "The crystal's relaxation began in space group Cmcm with 22 atoms in the primitive cell, and didn't keep that symmetry.", "The lowest calculated mixture of competing phases rests on the fitted energy of W, with which that metal's compounds are usually off by 0.1 eV for each of its atoms, and seldom by over 0.3. Alloys and other metal-rich compounds of W are left out in r²SCAN+U, and one of them might lower the mixture."]}, "run_times": {"this_property": ["r²SCAN+U single point, 2 runs (spin-polarised): 10 s (44 atoms, 18 k-points) and 12 s (22 atoms, 36 k-points) on 16 vCPUs (AMD EPYC)."]}}